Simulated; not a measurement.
{"formula": "V2WIr3", "space_group": "P4/mmm", "property": "Mössbauer parameters", "of": {"nucleus": "193Ir"}, "method": {"name": "r²SCAN", "program": "dft", "known_error": "These runs use's own PAW data, which differ from the ground state's."}, "notes": ["Spin–orbit coupling is left out, which can move the gradients at and beside W and Ir. In our tests it moved some heavy elements' by next to nothing, and Bi's in Bi₂Se₃ by over half."], "caution": "Some of these results are doubtful; see the notes after them.", "values": {"sites": {"Ir1": {"isomer_shift_mm_per_s": 1.33, "quadrupole_splitting_mm_per_s": 1.92, "Vzz_1e21_V_per_m2": 12.5, "asymmetry": 0, "Vzz_axis": "along c"}, "Ir2": {"isomer_shift_mm_per_s": 1.05, "quadrupole_splitting_mm_per_s": 0.47, "Vzz_1e21_V_per_m2": 3.02, "asymmetry": 0, "Vzz_axis": "along c"}}, "mean_isomer_shift_mm_per_s": 1.14}, "structure": {"cell": {"a": 2.748, "c": 11.179}, "sites": [["V", "2g", 0, 0, 0.3376], ["W", "1a", 0, 0, 0], ["Ir", "1d", 0.5, 0.5, 0.5], ["Ir", "2h", 0.5, 0.5, 0.1741]], "relaxed_in": "r²SCAN", "starting_structure": "a calculated one from the Alexandria database"}, "ground_state": {"method": "r²SCAN", "program": "dft", "energy_above_hull_meV_per_atom": 41, "magnetic_order": "none", "kind_of_order_is_decided_in_this_method": false}, "notes_on_the_results": {"notes": ["The parameters are for atoms at rest. Velocities are for the γ ray of 73 keV. The splitting has the sign of eQVzz, for the ground level's tabulated quadrupole moment Q of +751 mb (Stone, IAEA, INDC(NDS)-0833, 2021). A site's number counts its element's sites in the structure's order.", "At Ir2, a coarser mesh of k-points changes the quadrupole splitting by 0.04 mm/s.", "By Löwdin's projections in the DFT code, Ir1's d orbitals hold 7.94 electrons, and dxy + dx²−y² − (dxz + dyz)/2 − dz² is −0.03, with z along the axis of Vzz; Ir2's d orbitals hold 7.91 electrons, and dxy + dx²−y² − (dxz + dyz)/2 − dz² is +0.01, with z along the axis of Vzz. These counts move charge from anions to cations, so they compare only between sites with like neighbours, and to about 0.03 electron. A positive imbalance makes Vzz more positive, but uneven p orbitals, which aren't counted, often outweigh it.", "The isomer shift is against Ir metal, from the density at the nucleus by a straight line that is fitted to the measured shifts of 7 sites. So few sites make the known error itself unsure, and five of them are complex ions, which we calculated in salts of our own choice."]}, "run_times": {"this_property": ["r²SCAN single point with electric field gradients (6 atoms, 4,410 k-points): 40 s on 4 vCPUs (Intel Xeon).", "r²SCAN single point with electric field gradients on a coarser k-mesh as a check (6 atoms, 2,048 k-points): 23 s on 4 vCPUs (Intel Xeon).", "r²SCAN single point (6 atoms, 1,296 k-points): 21 s on 4 vCPUs (AMD EPYC).", "Together these used 5.6 vCPU-minutes."]}}